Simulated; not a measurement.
{"formula": "Ag2ScInO4", "space_group": "P-3m1", "property": "point defect", "of": {"defect": "Ho on Ag's site"}, "method": {"name": "HSE06 supercell at one k-point, with the atoms held where r²SCAN left them after a search in PBEsol, and corrected for its size, with the 4f electrons of Ho held in the core, as many as Ho³⁺ has", "program": "VASP 6.6.1, with our DFT code for the band gap and the permittivities, and pydefect 0.10.1 for the correction", "known_error": "This sort of defect wasn't checked systematically, but donors' levels deeper than 0.1 eV were 0.3 eV from measured ones on average, and anion vacancies' 0.5 eV; any level at which the 4f shell of Ho gains or loses an electron is missing, and so is any charge that needs one."}, "notes": ["Charges from +2 to 0 were calculated, in a supercell of 72 atoms whose images lie 9.7 Å apart. There, at one mean-value k-point, away from Γ, VASP relaxed eleven defect structures with PBEsol, and then, with r²SCAN, the best at each charge that the defect held. A relaxation stops, often at its first step in the second functional, once it is predicted to gain under 4 meV more in the first or 8 meV in the second, and that gain is counted. One that runs out of steps may have up to 50 meV left. The size correction (after Kumagai and Oba) uses a static permittivity of 7.9 to 11.8 by axis.", "The 4f electrons of Ho are held in the core, so any band edge, level or trapping that they would bring is left out.", "Only the nearest neighbours are listed, so longer bonds may be left out.", "The remaining notes are on the crystal's structure and ground state.", "r²SCAN puts Cu's and Ag's filled d levels too high, so such a compound's gap is typically 0.8 to 1.5 eV too narrow, and can close."], "caution": "Some of these results are doubtful; see the notes after them.", "structure": {"cell": {"a": 3.243, "c": 12.524}, "sites": [["Ag", "2d", "1/3", "2/3", 0.246], ["Sc", "1a", 0, 0, 0], ["In", "1b", 0, 0, 0.5], ["O", "2d", "1/3", "2/3", 0.0805], ["O", "2d", "1/3", "2/3", 0.4126]], "relaxed_in": "r²SCAN", "starting_structure": "a calculated one from the Open Quantum Materials Database"}, "values": {"host_band_gap_eV": 2.18, "stable_charges": [2, 0], "further_charges_may_be_stable": true, "transition_levels": [{"charges": "+2/0", "above_valence_band_eV": null, "below_conduction_band_eV": null}]}, "ground_state": {"method": "r²SCAN", "program": "our DFT code", "energy_above_hull_meV_per_atom": 3, "magnetic_order": "none"}, "notes_on_the_results": {"notes": ["VASP then ran HSE06 on three of the defect's structures and on the perfect cell, with the atoms held. Those are the states that were stable in r²SCAN or might become so, and the hybrid hasn't tested any other charge. The valence-band top is the perfect cell's highest level, moved by r²SCAN's step from its k-point to the true top, and the gap of 2.2 eV is HSE06's by our DFT code.", "As the Fermi level rises through the gap, the defect's charge goes from +2 to 0. (+2/0) isn't settled: at a charge of 0, a further electron may well be held like the one before it, but this method can't show by how much. It isn't known whether the defect can turn negative.", "Counting from the valence-band top, the study from r²SCAN's energies, in the same gap, has (+2/+1) shallow, about 0.21 eV from the conduction-band bottom by a hydrogen-like model; (+1/0) shallow, about 0.052 eV from the conduction-band bottom by a hydrogen-like model.", "At a charge of +2, it has 2 O at 2.06 to 2.16 Å, where Ag had 2 O at 2.08 Å, and lies 1.0 Å off the site. At a charge of +1, with one unpaired electron and 33% of the atoms' spin on one Ho, it has 2 O at 2.08 to 2.11 Å, where Ag had 2 O at 2.08 Å."]}, "run_times": {"this_property": ["Our DFT code, r²SCAN single point (8 atoms, 98 k-points): 7 s on 4 vCPUs (Intel Xeon).", "Our DFT code, HSE06 single point with band energies (8 atoms, 225 k-points, bands at 2 k-points): 63 s on 16 vCPUs (AMD EPYC).", "Our DFT code, r²SCAN single point with band energies (8 atoms, 225 k-points, bands at 4 k-points): 7 s on 4 vCPUs (Intel Xeon).", "Our DFT code, r²SCAN DFPT Γ-point phonons, permittivity and Born charges with their ground state (8 atoms, 225 k-points, further k-points of its own for the field's response): 25 s on 16 vCPUs (AMD EPYC).", "pydefect, finite-size charge corrections, 11 runs: 2 to 3 s each on 4 vCPUs, summing to 26 s.", "Its runs, timed or not, include those on the perfect crystal, and the semilocal search for the defect's structures."]}}